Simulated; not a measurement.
{"material": "amorphous Zn₇₂In₂₈ oxide", "family": "amorphous oxide semiconductors", "design": {"base": "Zn", "second": "In", "second_percent": 28, "third": null, "third_percent": 0, "fourth": null, "fourth_percent": 0}, "nominal_atomic_percent": {"In": 13.08, "O": 53.27, "Zn": 33.64}, "method": "One cell of this glass, which learned potentials quenched from the melt and DFT then relaxed. One cell's values scatter about the glass's. Springs kept the hot anions from pairing. So fast a quench leaves more disorder than a real glass has, and the composition may really crystallise or unmix. VASP then calculated the cells in r²SCAN+rVV10 at one k-point, without spin. A cell counts as relaxed if no force is over 0.15 eV/Å. A learned potential proposes how the ions follow a strain or a field, and directions in which it slides are pinned. That can leave one cell's modulus a fifth too high. The moduli are Voigt's averages, an upper bound. Neighbours are counted within 1.32 times the cation's usual distance to its three nearest anions, and their means are over the cations. The mean bond length averages each kind of bond's median. The formation energy is from the elements' crystals and molecules, whose runs had their own cutoff and k-meshes, with no correction. The electrons' responses are plain r²SCAN's. The spectrum is of independent electrons on a finer mesh, with the empty bands raised by HSE06's shift. Tauc's line is fitted where α is 30,000 to 200,000 per cm, and no gap is given where it ends well below the cells' lowest transitions. The index is at 633 nm, from ε∞ in a finite field, with that spectrum's dispersion.", "check_against_measurements": {"summary": "Against measurements on dense films and bulk glasses of oxides and oxynitrides, this method's mean error, and its root-mean-square error in a change, were: density 1% low and 5% (45 cases); Young's modulus 18% low and 21% (29 cases); index 1% high and 3% (34 cases); dielectric constant κ 3% low and 37% (76 cases); Tauc gap 13% low and 23% (31 cases, and 1 with no value). Over amorphous materials of all sorts, they were 1% high and 2% for 50 bond lengths, and 1% high and 13% for 53 coordination numbers. No formation energy or thermal conductivity was compared.", "properties": {"density": {"bar": "met", "least_change_taken_as_resolved": "12%"}, "Young's modulus": {"bar": "missed, with an error in a change of 21% (23% among films), against a bar of 11% and 64% for predicting no change", "least_change_taken_as_resolved": "26%"}, "refractive index": {"bar": "missed, with an error in a change of 4.1% among films, against a bar of 3.5% and 19% for predicting no change", "least_change_taken_as_resolved": "7%"}, "dielectric constant κ": {"bar": "missed, with an error in a change of 37% (45% among films), against a bar of 15% and 90% for predicting no change", "least_change_taken_as_resolved": "57%"}, "mean bond length": {"bar": "missed, with an error in a change of 2.7% among films, against a bar of 2% and 22% for predicting no change", "least_change_taken_as_resolved": "4%"}, "mean coordination number": {"bar": "missed, with an error in a change of 13% (15% among films), against a bar of 10% and 69% for predicting no change", "least_change_taken_as_resolved": "17%"}}}, "atoms_in_the_cell": {"In": 14, "O": 55, "Zn": 34}, "density_g_per_cm3": 6.155, "youngs_modulus_gpa": 104.275, "mean_coordination": 4.604, "mean_bond_length_angstrom": 2.048, "formation_energy_ev_per_atom": -1.61, "bulk_modulus_gpa": 98.983, "shear_modulus_gpa": 39.366, "failures": [], "structure_from_the_learned_potential": {"cubic_cell_side_angstrom": 10.841, "positions_angstrom": {"In": [[8.245, 8.845, 9.633], [10.253, 9.864, 4.166], [4.711, 5.235, 6.074], [4.236, 0.434, 2.633], [3.538, 5.083, 9.263], [1.102, 7.725, 9.802], [1.452, 1.542, 1.536], [4.484, 7.889, 3.869], [9.259, 3.475, 1.465], [9.621, 7.586, 1.858], [0.173, 1.478, 6.692], [10.804, 8.996, 7.306], [0.346, 3.564, 9.782], [7.375, 5.171, 4.038]], "O": [[0.393, 2.479, 4.864], [3.754, 3.752, 4.931], [2.439, 1.432, 6.491], [7.032, 2.28, 9.384], [5.584, 0.966, 4.264], [5.043, 1.914, 1.09], [10.422, 5.037, 0.434], [6.872, 3.222, 3.755], [10.467, 2.04, 0.494], [9.39, 4.04, 3.449], [2.382, 6.242, 10.611], [3.949, 3.108, 9.436], [4.129, 0.461, 9.051], [9.932, 7.723, 8.908], [1.468, 7.527, 7.63], [4.36, 5.033, 1.507], [5.766, 5.576, 9.871], [1.892, 3.396, 0.526], [2.851, 2.007, 2.975], [2.767, 10.704, 1.026], [1.615, 4.58, 8.421], [5.971, 3.634, 6.671], [5.38, 5.884, 4.198], [8.195, 7.236, 0.232], [4.227, 6.365, 7.739], [8.294, 6.839, 3.275], [6.277, 8.626, 4.851], [7.412, 4.29, 0.897], [7.913, 5.953, 5.951], [8.056, 1.527, 1.637], [1.331, 9.738, 9.233], [8.79, 9.442, 2.555], [9.136, 8.725, 5.916], [5.712, 7.54, 1.833], [0.844, 1.834, 8.713], [0.494, 8.077, 0.896], [10.574, 5.443, 5.805], [1.675, 5.13, 3.128], [9.065, 4.502, 8.895], [3.101, 6.87, 5.237], [0.413, 10.747, 2.485], [6.615, 0.363, 6.941], [2.883, 7.793, 2.458], [4.294, 8.361, 10.282], [8.741, 0.536, 4.566], [6.616, 10.184, 10.06], [0.775, 10.217, 5.753], [4.168, 9.53, 6.886], [6.831, 8.314, 8.101], [9.775, 10.832, 7.704], [8.957, 2.678, 6.575], [9.301, 10.474, 10.479], [3.605, 9.874, 4.155], [6.005, 10.153, 2.237], [0.016, 7.82, 3.751]], "Zn": [[10.797, 0.289, 9.5], [7.293, 7.789, 6.3], [2.375, 2.383, 4.792], [1.419, 5.227, 1.225], [8.324, 10.62, 6.378], [3.232, 7.895, 6.894], [5.254, 1.691, 9.967], [5.415, 10.308, 5.483], [9.544, 6.934, 4.973], [1.717, 6.966, 3.871], [7.157, 4.194, 9.67], [5.655, 9.205, 0.615], [2.903, 1.85, 8.315], [7.752, 0.903, 10.553], [6.448, 2.871, 1.913], [8.976, 4.613, 6.929], [3.735, 4.727, 3.275], [1.009, 5.732, 7.11], [0.323, 4.343, 4.269], [3.8, 3.352, 0.718], [9.566, 0.114, 1.496], [7.089, 8.519, 3.028], [5.474, 7.304, 9.017], [6.418, 5.994, 0.916], [3.119, 10.015, 10.033], [9.28, 6.074, 9.948], [5.564, 10.151, 8.262], [7.258, 0.499, 3.228], [9.024, 2.479, 4.608], [2.735, 10.463, 5.797], [7.16, 2.237, 7.393], [5.491, 2.653, 5.078], [1.71, 9.265, 1.91], [3.835, 6.986, 0.959]]}}, "structure_relaxed_by_dft": {"cubic_cell_side_angstrom": 10.831, "positions_angstrom": {"In": [[8.241, 8.849, 9.628], [10.234, 9.847, 4.162], [4.712, 5.236, 6.071], [4.239, 0.441, 2.625], [3.547, 5.085, 9.261], [1.111, 7.72, 9.788], [1.443, 1.548, 1.548], [4.484, 7.882, 3.854], [9.247, 3.473, 1.46], [9.626, 7.55, 1.841], [0.16, 1.478, 6.677], [10.799, 8.993, 7.304], [0.343, 3.574, 9.766], [7.366, 5.168, 4.028]], "O": [[0.386, 2.464, 4.844], [3.752, 3.75, 4.947], [2.432, 1.43, 6.479], [7.039, 2.276, 9.384], [5.575, 0.965, 4.258], [5.046, 1.902, 1.085], [10.407, 5.051, 0.455], [6.858, 3.218, 3.774], [10.456, 2.034, 0.493], [9.371, 4.046, 3.441], [2.371, 6.231, 10.598], [3.943, 3.109, 9.433], [4.118, 0.467, 9.035], [9.92, 7.717, 8.903], [1.467, 7.523, 7.622], [4.367, 5.015, 1.499], [5.762, 5.577, 9.863], [1.877, 3.387, 0.523], [2.865, 2.022, 2.963], [2.767, 10.707, 1.03], [1.625, 4.582, 8.413], [5.967, 3.637, 6.687], [5.374, 5.88, 4.189], [8.179, 7.24, 0.229], [4.231, 6.366, 7.734], [8.298, 6.82, 3.26], [6.277, 8.614, 4.842], [7.399, 4.292, 0.909], [7.903, 5.938, 5.944], [8.055, 1.539, 1.651], [1.319, 9.734, 9.214], [8.802, 9.417, 2.541], [9.138, 8.709, 5.904], [5.7, 7.535, 1.841], [0.833, 1.846, 8.692], [0.49, 8.091, 0.88], [10.572, 5.431, 5.797], [1.685, 5.11, 3.132], [9.073, 4.482, 8.902], [3.105, 6.857, 5.241], [0.423, 10.746, 2.501], [6.597, 0.368, 6.937], [2.877, 7.77, 2.456], [4.274, 8.352, 10.268], [8.728, 0.529, 4.566], [6.603, 10.175, 10.056], [0.768, 10.208, 5.745], [4.167, 9.527, 6.877], [6.839, 8.317, 8.093], [9.759, 10.818, 7.694], [8.955, 2.673, 6.567], [9.284, 10.472, 10.471], [3.608, 9.86, 4.136], [6.004, 10.145, 2.234], [0.023, 7.811, 3.738]], "Zn": [[10.78, 0.307, 9.497], [7.293, 7.777, 6.296], [2.372, 2.391, 4.785], [1.427, 5.223, 1.229], [8.302, 10.598, 6.379], [3.233, 7.896, 6.895], [5.249, 1.695, 9.946], [5.414, 10.299, 5.479], [9.541, 6.917, 4.963], [1.712, 6.947, 3.88], [7.146, 4.192, 9.668], [5.644, 9.191, 0.616], [2.895, 1.858, 8.3], [7.729, 0.903, 10.576], [6.427, 2.878, 1.93], [8.982, 4.614, 6.928], [3.734, 4.71, 3.273], [1.057, 5.726, 7.067], [0.319, 4.324, 4.257], [3.787, 3.333, 0.717], [9.568, 0.111, 1.495], [7.104, 8.511, 3.019], [5.478, 7.311, 9.006], [6.405, 5.989, 0.918], [3.106, 10.019, 10.019], [9.269, 6.075, 9.934], [5.553, 10.14, 8.262], [7.252, 0.498, 3.228], [8.978, 2.479, 4.592], [2.726, 10.452, 5.779], [7.167, 2.235, 7.393], [5.473, 2.634, 5.102], [1.71, 9.256, 1.921], [3.828, 6.971, 0.954]]}}, "run_times": ["melt and quench on the learned potential PET-MAD-S 1.6 (with VASP's single points, to correct its pressure), 4 runs (96 to 105 atoms): 2,080 to 5,740 s each on 16 vCPUs (AMD EPYC, Intel Xeon).", "r²SCAN+rVV10 relaxation in VASP, 6 runs (96 to 105 atoms): 761 to 6,888 s each on 16 vCPUs (AMD EPYC, Intel Xeon).", "r²SCAN response to a field in VASP, 4 runs (96 to 105 atoms): 1,559 to 3,846 s each on 16 vCPUs (AMD EPYC, Intel Xeon).", "r²SCAN+rVV10 force constants in VASP, 4 runs (96 to 105 atoms): 2,039 to 5,381 s each on 16 vCPUs (AMD EPYC, Intel Xeon).", "r²SCAN+rVV10 elastic constants in VASP, 6 runs (96 to 105 atoms): 3,257 to 7,905 s each on 16 vCPUs (AMD EPYC, Intel Xeon).", "HSE06 levels in VASP, 4 runs (96 to 105 atoms): 259 to 457 s each on 16 vCPUs (AMD EPYC, Intel Xeon).", "r²SCAN optical spectrum in VASP, 4 runs (96 to 105 atoms): 1,269 to 2,716 s each on 16 vCPUs (AMD EPYC, Intel Xeon).", "melt and quench on the learned potential PET-MAD-S 1.6, 2 runs (103 atoms): 2,252 to 2,582 s each on 16 vCPUs (Intel Xeon)."]}